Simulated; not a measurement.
{"formula": "Fe2Ni2Cu", "space_group": "C2/m", "property": "electric field gradients and quadrupole couplings", "method": {"name": "r²SCAN", "program": "our DFT code", "known_error": "In our tests on 74 crystals, none a known magnet or with a U, 83 quadrupole couplings lay typically 10% from the measured ones, but small ones can be far off, and in four salts with nearly degenerate d orbitals Fe's Mössbauer splittings were mostly 1.6 to 3 times too large."}, "notes": ["The gradients are for atoms at rest. Vzz is the tensor's principal value of largest size. A coupling is the size of eQVzz/h, for the isotope's tabulated quadrupole moment Q (Stone, IAEA, INDC(NDS)-0833, 2021).", "The gradient at Ni is less sure than the known error says. In our repeats of gradients over 0.3 × 10²¹ V/m² that passed our other checks, our DFT code's and VASP's sizes differed by over a quarter at 17 of 48 sites of Ni and 12 of 44 of Ir, against 4% of all others.", "The gradients are those of the magnetic state, whose order, uneven filling of the orbitals or slight distortion can give a site a gradient or an asymmetry that the structure's symmetry forbids. Where it makes a site's atoms differ, the largest is given. An NQR line leaves out the hyperfine field of that order, which would split it.", "The remaining notes are on the crystal's structure and ground state.", "r²SCAN puts the magnetic metals Cr, Fe and Co too low in energy beside many of their compounds, so one that has been made can seem unstable, most of all where that element is among its competing phases.", "r²SCAN can give a metal moments that are too large, or that the real one lacks, and can choose the wrong order."], "caution": "Some of these results are doubtful; see the notes after them.", "values": {"sites": {"Fe": {"Vzz_1e21_V_per_m2": -1.4, "asymmetry": 0.47}, "Ni": {"Vzz_1e21_V_per_m2": -1.92, "asymmetry": 0.07, "isotope": "61Ni", "quadrupole_coupling_size_MHz": 7.54, "highest_NQR_line_MHz": 3.77}, "Cu": {"Vzz_1e21_V_per_m2": 1.15, "asymmetry": 0.6, "Vzz_axis": "at 71° to its shortest bond (to Ni)", "isotope": "63Cu", "quadrupole_coupling_size_MHz": 6.13, "highest_NQR_line_MHz": 3.24}}}, "structure": {"cell": {"a": 7.666, "b": 3.629, "c": 5.487, "beta": 132.34}, "sites": [["Fe", "4i", 0.2056, 0, 0.6186], ["Ni", "4i", 0.4037, 0, 0.2049], ["Cu", "2a", 0, 0, 0]], "relaxed_in": "r²SCAN", "starting_structure": "a calculated one from the Alexandria database"}, "ground_state": {"method": "r²SCAN", "program": "our DFT code", "energy_above_hull_meV_per_atom": 85, "magnetic_order": "ferromagnetic"}, "notes_on_the_results": {"notes": ["By Löwdin's projections, Cu's d orbitals hold 9.72 electrons, and dxy + dx²−y² − (dxz + dyz)/2 − dz² is +0.01, with z along the axis of Vzz. These counts move charge from anions to cations, so they compare only between sites with like neighbours, and to about 0.03 electron. A positive imbalance makes Vzz more positive, but uneven p orbitals, which aren't counted, often outweigh it.", "At Fe and Ni, a coarser mesh of k-points may change the gradient by up to a quarter, or by 0.04 × 10²¹ V/m² where it is small."]}, "run_times": {"this_property": ["Our DFT code, r²SCAN single point with electric field gradients, 2 runs (5 atoms, spin-polarised): 93 s (3,456 k-points) and 3.8 min (7,200 k-points) on 16 vCPUs (AMD EPYC).", "Our DFT code, r²SCAN single point (5 atoms, 1,620 k-points, spin-polarised): 48 s on 16 vCPUs (AMD EPYC).", "Together these used 98 vCPU-minutes."]}}